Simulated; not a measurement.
{"formula": "YRhZn3", "space_group": "P2_1/m", "property": "orbital make-up of the electronic states", "method": {"name": "r²SCAN, with Löwdin's projections of the states", "program": "our DFT code", "known_error": "In our tests on 61 crystals, our DFT code and VASP agreed within 0.05 eV on a centre and 1 point on a share nine times in ten, but another choice of orbitals often changes a share by 10 to 60% of itself, and typically moves a centre by 0.1 eV, or by 0.3 for an early metal's d and 0.7 for a metal's p."}, "notes": ["Our DFT code projects the states on free atoms' orbitals, made orthogonal by Löwdin's method, and our own script averages over energy, so counts and shares are approximate.", "A shell's centre is the mean energy of the middle 80% of its filled states, over all its element's atoms, and its marks are the means around their 10% and 90% points. Its count includes its share of the bonds, so a formally empty shell has one too.", "In our tests against measurement (in arXiv:1505.05245 and arXiv:2007.11150), r²SCAN put the d states of Zn and Cd 1.6 to 3.2 eV too high.", "Energies are from the Fermi level, and states are counted down to −12 eV, or −17 for Y 4d and Zn 3d. A shell may have gaps between its marks, so its centre is a mean and needn't be a level. Weight in a distant band can pull a mark far out, and the centre too.", "Densities of states are of both spins, and are converged to about 5%, except beside narrow peaks and in dips. Those at the Fermi level are averaged over about 0.1 eV, so beside a steep edge they take in its tail.", "The d shell of Y is wide enough to take in part of the neighbours' states, so its weight in the filled states and at the Fermi level can be too high."], "caution": "Some of these results are doubtful; see the notes after them.", "values": {"filled_shells": {"Y 4d": {"electrons_per_atom": 2.5, "centre_eV": -2.41, "lower_mark_eV": -6.1, "upper_mark_eV": -0.3}, "Rh 4d": {"electrons_per_atom": 8.7, "centre_eV": -2.21, "lower_mark_eV": -3.9, "upper_mark_eV": -1.1}, "Zn 3d": {"electrons_per_atom": 10.0, "centre_eV": -7.41, "lower_mark_eV": -7.9, "upper_mark_eV": -7.0}}, "states_at_the_fermi_level_per_eV_per_atom": 0.43, "mean_states_per_eV_per_atom_in_ranges_from_the_fermi_level": {"−1.5 to 0 eV": 0.54, "−0.3 to 0 eV": 0.45, "0 to 0.3 eV": 0.37, "0 to 1.5 eV": 0.36}, "shares_at_the_fermi_level_percent": {"Y 4d": 35, "Rh 4d": 18, "Zn 3d": 1, "the rest": 46}, "states_at_the_fermi_level_per_eV_per_atom_of_its_element": {"Y 4d": 0.75, "Rh 4d": 0.38, "Zn 3d": 0.009}}, "structure": {"cell": {"a": 5.356, "b": 5.32, "c": 5.941, "beta": 92.69}, "sites": [["Y", "2e", 0.1446, 0.25, 0.1835], ["Rh", "2e", 0.9088, 0.25, 0.639], ["Zn", "2e", 0.6228, 0.25, 0.9555], ["Zn", "4f", 0.3346, 0.0098, 0.6639]], "relaxed_in": "r²SCAN", "starting_structure": "a calculated one from the Alexandria database"}, "ground_state": {"method": "r²SCAN", "program": "our DFT code", "energy_above_hull_meV_per_atom": 55, "magnetic_order": "none"}, "notes_on_the_results": {"notes": ["Within 1.5 eV of the Fermi level the density of states, per eV and atom and averaged over about 0.1 eV, is highest (1.06) at the lower end of that range. Within 1.5 eV of the Fermi level it is lowest (0.26) at +0.50 eV.", "The rest of the states lies in shells that aren't named, such as most elements' outer s, or in no orbital, as between the atoms. At the Fermi level it is so large that the named shells are a poor description. Most metals' empty p shells aren't projected on, so their neighbours' counts and shares take in part of that weight."]}, "run_times": {"this_property": ["Our DFT code, r²SCAN single point with density of states (10 atoms, 294 k-points, 1,716-point k-mesh for the density of states): 35 s on 16 vCPUs (AMD EPYC)."]}}